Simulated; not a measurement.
{"series": "SiH4* → SiH3* + H* on Rh(111)", "what_changes": "the layer that covers the face", "about": "These values are gathered from the members' own records, and the series may have further members that aren't given here. A pair of members is compared in the methods that have both. The methods disagree on it if two put it in opposite orders, each by more than any stated margin, and it's otherwise too close to tell if one is within that margin. Signs are counted likewise. A percentage is null where the mean size is within the margin. Agreement between methods doesn't show that they're right.", "quantities": [{"quantity": "the top above the free molecule, in eV", "methods_and_checks": ["Plane-wave PAW DFT. rev-vdW-DF2 made the structures and vibrations, from starts that learned potentials proposed, and r²SCAN+rVV10, optB88-vdW and RPBE are single points on those structures. optB88-vdW is close kin to rev-vdW-DF2, so their agreement shows little. RPBE has no dispersion, so it binds large fragments too weakly, to the slab and to each other. A star marks what is adsorbed. Energies are electronic, with no zero-point energy unless they say so. PET-MAD ran with D3 dispersion. A covered cell keeps its whole layer, and no barrier to getting through that is counted. Against 15 barriers of small molecules on Ru, Rh, Ir and NiAl, derived from measurements (three are those of functionals that match molecular beams, one of them RPBE), the mean absolute error was 0.41 eV (46% of the mean size) in rev-vdW-DF2, 0.50 (55%) in r²SCAN+rVV10, 0.35 (39%) in optB88-vdW and 0.16 (18%) in RPBE. On average rev-vdW-DF2 put the 7 from the gas 0.56 eV (77%) too low, the 5 splittings on the surface 0.29 eV (31%) too low and the 3 recombinations 0.28 eV (22%) too high. In rev-vdW-DF2, 29 differences between them of over 0.2 eV (0.87 on average) were 58% off, and 86% had the right sign. So rev-vdW-DF2 missed our pass mark (0.2 eV and 25%, with differences under 50% off and 85% right in sign). RPBE met it. Trends between faces are barely tested. No measured case had a halogen, a precursor or a large ligand, or was on Mo or a silicide. That check is of clean faces. Among spectators only two values were checked, water's binding among O on Ru and CO's barrier to burning among O on Rh (with 0.44 of a layer, against the measured 0.5), and the mean absolute error was 0.18 eV (20% of the mean size) in rev-vdW-DF2, 0.33 (37%) in r²SCAN+rVV10, 0.18 (21%) in optB88-vdW and 0.27 (30%) in RPBE. These are too few for a pass."], "members": [{"member": "acac*, 3 in the cell, or 1.9 a nm² (acac is acetylacetonate, C5H7O2)", "note": "The saddle's mode hardly changes the reacting Si–H distance, so it's mainly another motion, such as a turn, a slide or an approach to the slab. Its own record lists doubts.", "rev-vdW-DF2": -0.38, "r²SCAN+rVV10": -0.51, "optB88-vdW": -0.42, "RPBE": 0.47}, {"member": "Cl*, 4 in the cell, or 4.0 a nm²", "note": "In DFT a rough band between a minimum of the reactants and one of the products showed no saddle above both, so the top is the highest minimum on it. Its own record lists doubts.", "rev-vdW-DF2": -0.41, "r²SCAN+rVV10": -0.52, "optB88-vdW": -0.46}, {"member": "Cl*, 7 in the cell, or 7.0 a nm²", "note": "Its own record lists doubts.", "rev-vdW-DF2": -1.09, "r²SCAN+rVV10": -1.32, "optB88-vdW": -0.92, "RPBE": -0.16}, {"member": "Si*, 10 in the cell, or 9.9 a nm²", "rev-vdW-DF2": 0.1, "r²SCAN+rVV10": -0.02, "optB88-vdW": 0.13, "RPBE": 0.49}, {"member": "F*, 12 in the cell, or 11.9 a nm²", "note": "Its own record lists doubts.", "r²SCAN+rVV10": -0.68, "optB88-vdW": -0.1, "RPBE": 1.11}]}]}